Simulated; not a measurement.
{"formula": "K3La2BiTe6", "space_group": "C2/m", "property": "Bader charges", "method": {"name": "r²SCAN+rVV10, with Bader's analysis of the density", "program": "our DFT code", "known_error": "In our tests on over 100 crystals, our DFT code's and VASP's mean charges of an element differed by 0.01 e in the median, and by about 0.3 e at most, in perchlorates, where our DFT code's match a calculation with all the electrons."}, "notes": ["A Bader charge is not an oxidation state: in a salt it's usually smaller, and in an alloy it also counts how the atoms share the space.", "Our own script averages the atoms' charges, and gives any maximum of the density on a bond between two like atoms of a non-metal or metalloid to those atoms.", "The values leave out spin–orbit coupling.", "The remaining notes are on the crystal's structure and ground state.", "Without spin–orbit coupling, the gap in r²SCAN+rVV10 of a compound of Pb, Bi or Po can be far wider than the real one, as it is in PbTe and Bi₂Te₃.", "With spin–orbit coupling a gap in r²SCAN+rVV10 is usually too narrow, so it needn't be nearer the real one than the gap without."], "structure": {"cell": {"a": 8.038, "b": 13.922, "c": 8.533, "beta": 108.32}, "sites": [["K", "2a", 0, 0, 0], ["K", "4g", 0, 0.3325, 0], ["La", "4h", 0, 0.1665, 0.5], ["Bi", "2d", 0, 0.5, 0.5], ["Te", "4i", 0.2462, 0, 0.7189], ["Te", "8j", 0.2364, 0.3365, 0.7188]], "relaxed_in": "r²SCAN+rVV10", "starting_structure": "a calculated one from the Alexandria database"}, "values": {"mean_charges_e": {"K": 0.79, "La": 1.76, "Bi": 0.92, "Te": -1.14}, "mean_basin_volumes_Å3": {"K": 22.7, "La": 23.8, "Bi": 26.8, "Te": 51.8}}, "ground_state": {"method": "r²SCAN+rVV10", "program": "our DFT code", "energy_above_hull_meV_per_atom": 8, "magnetic_order": "none"}, "run_times": {"this_property": ["Our DFT code, r²SCAN+rVV10 single point with Bader charges (12 atoms, 100 k-points): 17 s on 16 vCPUs (Intel Xeon)."]}}